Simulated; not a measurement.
{"formula": "Y2Ta2GeSi", "space_group": "P4mm", "property": "electric field gradients and quadrupole couplings", "method": {"name": "r²SCAN", "program": "dft", "known_error": "In our tests on 74 crystals, none a known magnet or with a U, 83 quadrupole couplings lay typically 10% from the measured ones, but small ones can be far off, and in four salts with nearly degenerate d orbitals Fe's Mössbauer splittings were mostly 1.6 to 3 times too large."}, "notes": ["The gradients are for atoms at rest. Vzz is the tensor's principal value of largest size. A coupling is the size of eQVzz/h, for the isotope's tabulated quadrupole moment Q (Stone, IAEA, INDC(NDS)-0833, 2021). A site's number counts its element's sites in the structure's order.", "Spin–orbit coupling is left out, which can move the gradients at and beside Ta. In our tests it moved some heavy elements' by next to nothing, and Bi's in Bi₂Se₃ by over half.", "The gradients are those of the magnetic state, whose order, uneven filling of the orbitals or slight distortion can give a site a gradient or an asymmetry that the structure's symmetry forbids. Where it makes a site's atoms differ, the largest is given. An NQR line leaves out the hyperfine field of that order, which would split it.", "The remaining notes are on the crystal's structure and ground state.", "r²SCAN can give a metal moments that are too large, or that the real one lacks, and can choose the wrong order."], "caution": "Some of these results are doubtful; see the notes after them.", "values": {"sites": {"Y1": {"Vzz_1e21_V_per_m2": -3.95, "asymmetry": 0.0}, "Y2": {"Vzz_1e21_V_per_m2": -4.27, "asymmetry": 0.0}, "Ta": {"Vzz_1e21_V_per_m2": 6.38, "asymmetry": 0.21, "isotope": "181Ta", "quadrupole_coupling_size_MHz": 489, "highest_NQR_line_MHz": 104}, "Ge": {"Vzz_1e21_V_per_m2": 0.17, "asymmetry": 0.0, "Vzz_axis": "along c", "isotope": "73Ge", "quadrupole_coupling_size_MHz": 0.806, "highest_NQR_line_MHz": 0.134}, "Si": {"Vzz_1e21_V_per_m2": -0.17, "asymmetry": 0.0}}}, "structure": {"cell": {"a": 3.997, "c": 7.853}, "sites": [["Y", "1a", 0, 0, 0], ["Y", "1b", 0.5, 0.5, 0.2952], ["Ta", "2c", 0.5, 0, 0.6521], ["Ge", "1a", 0, 0, 0.4083], ["Si", "1b", 0.5, 0.5, 0.8848]], "relaxed_in": "r²SCAN", "starting_structure": "a calculated one from the Open Quantum Materials Database"}, "ground_state": {"method": "r²SCAN", "program": "dft", "energy_above_hull_meV_per_atom": 45, "magnetic_order": "ferromagnetic"}, "notes_on_the_results": {"notes": ["At Ge, a coarser mesh of k-points changes the gradient by 9%.", "By Löwdin's projections, Ge's p orbital along the axis of Vzz holds 1.13 electrons, and the two across it 1.09 each on average. These counts move charge from anions to cations, so they compare only between sites with like neighbours, and to about 0.03 electron. In our tests an imbalance of under 0.2 electron followed the gradient poorly.", "At Y1, Y2, Ta and Si, a coarser mesh of k-points may change the gradient by up to a quarter, or by 0.04 × 10²¹ V/m² where it is small."]}, "run_times": {"this_property": ["r²SCAN single point with electric field gradients, 2 runs (6 atoms, spin-polarised): 37 s (1,452 k-points) and 59 s (3,150 k-points) on 16 vCPUs (AMD EPYC).", "r²SCAN single point (6 atoms, 784 k-points, spin-polarised): 63 s on 4 vCPUs (AMD EPYC).", "Together these used 30 vCPU-minutes."]}}